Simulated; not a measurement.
{"formula": "CaRhIn4", "space_group": "Pmma", "property": "orbital make-up of the electronic states", "method": {"name": "r²SCAN, with Löwdin's projections of the states", "program": "our DFT code", "known_error": "In our tests on 61 crystals, our DFT code and VASP agreed within 0.05 eV on a centre and 1 point on a share nine times in ten, but another choice of orbitals often changes a share by 10 to 60% of itself, and typically moves a centre by 0.1 eV, or by 0.3 for an early metal's d and 0.7 for a metal's p."}, "notes": ["Our DFT code projects the states on free atoms' orbitals, made orthogonal by Löwdin's method, and our own script averages over energy, so counts and shares are approximate.", "A shell's centre is the mean energy of the middle 80% of its filled states, over all its element's atoms, and its marks are the means around their 10% and 90% points. Its count includes its share of the bonds, so a formally empty shell has one too.", "Energies are from the Fermi level, and states are counted down to −12 eV, or −17 for In 5s and In 5p. A shell may have gaps between its marks, so its centre is a mean and needn't be a level. Weight in a distant band can pull a mark far out, and the centre too.", "Densities of states are of both spins, and are converged to about 5%, except beside narrow peaks and in dips. Those at the Fermi level are averaged over about 0.1 eV, so beside a steep edge they take in its tail.", "The rest of the states lies in shells that aren't named, such as most elements' outer s, or in no orbital, as between the atoms. Most metals' empty p shells aren't projected on, so their neighbours' counts and shares take in part of that weight.", "The empty d shell of Ca is projected on for the shares, and not for the counts.", "The d shell of Ca is wide enough to take in part of the neighbours' states, so its weight at the Fermi level can be too high.", "These states are calculated without spin–orbit coupling, which would split In 5p."], "structure": {"cell": {"a": 8.681, "b": 4.263, "c": 7.467}, "sites": [["Ca", "2e", 0.25, 0, 0.3991], ["Rh", "2e", 0.25, 0, 0.8072], ["In", "2a", 0, 0, 0], ["In", "2f", 0.25, 0.5, 0.0654], ["In", "4j", 0.0654, 0.5, 0.6863]], "relaxed_in": "r²SCAN", "starting_structure": "a calculated one from the Materials Project"}, "values": {"filled_shells": {"Rh 4d": {"electrons_per_atom": 8.5, "centre_eV": -2.48, "lower_mark_eV": -4.0, "upper_mark_eV": -1.2}, "In 5s": {"electrons_per_atom": 1.1, "centre_eV": -5.7, "lower_mark_eV": -8.7, "upper_mark_eV": -2.2}, "In 5p": {"electrons_per_atom": 2.2, "centre_eV": -3.05, "lower_mark_eV": -7.3, "upper_mark_eV": -0.6}}, "states_at_the_fermi_level_per_eV_per_atom": 0.21, "mean_states_per_eV_per_atom_in_ranges_from_the_fermi_level": {"−1.5 to 0 eV": 0.49, "−0.3 to 0 eV": 0.27, "0 to 0.3 eV": 0.18, "0 to 1.5 eV": 0.35}, "shares_at_the_fermi_level_percent": {"In 5p": 58, "Rh 4d": 15, "Ca 3d": 14, "In 5s": 8, "the rest": 5}, "states_at_the_fermi_level_per_eV_per_atom_of_its_element": {"Ca 3d": 0.17, "Rh 4d": 0.19, "In 5s": 0.025, "In 5p": 0.18}}, "ground_state": {"method": "r²SCAN", "program": "our DFT code", "energy_above_hull_meV_per_atom": 0, "magnetic_order": "none"}, "notes_on_the_results": {"notes": ["Within 1.5 eV of the Fermi level the density of states, per eV and atom and averaged over about 0.1 eV, is highest (0.68) at −1.10 eV. Within 1.5 eV of the Fermi level it is lowest (0.16) at +0.30 eV."]}, "run_times": {"this_property": ["Our DFT code, r²SCAN single point with density of states, 2 runs (12 atoms, 160 k-points, 1,152-point k-mesh for the density of states): 22 to 53 s each on 16 vCPUs.", "Of these, the runs added for the analysis of the shells (methods run: r²SCAN) used 14 vCPU-minutes.", "Of these, the runs added for the analysis of the Fermi level (methods run: r²SCAN) used 5.9 vCPU-minutes.", "A calculation may also rest on runs that weren't added for it."]}}